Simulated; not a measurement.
{"series": "Ions by the loss of PH3 from MCp(CO)(PH3), in the gas", "what_changes": "the central atom, M", "about": "These values are gathered from the members' own records, and the series may have further members that aren't given here. A pair of members is compared in the methods that have both. The methods disagree on it if two put it in opposite orders, each by more than any stated margin, and it's otherwise too close to tell if one is within that margin. Signs are counted likewise. A percentage is null where the mean size is within the margin. Agreement between methods doesn't show that they're right.", "quantities": [{"quantity": "the threshold at 0 K of dissociative ionisation, in eV", "methods_and_checks": ["A threshold is the least energy that an electron has to bring for the parts at rest, with no barrier or resonance calculated, and a negative one means that the step gives out energy. Single points in PySCF, in a triple-zeta basis with diffuse functions (quadruple zeta for CCSD(T)), on ωB97X-D3(BJ) structures, with a shared spin–orbit shift and, unless the value is vertical, zero-point energy. A member may never have been made. Each ion has the lowest form that any start reached. Other isomers weren't searched for, and may lie lower. The check that follows covers only the members that are marked as within it. On 16 measured thresholds of dissociative ionisation (of halomethanes, three hydrides and three carbonyls), ωB97M-V is off by a mean of 0.25 eV (2.1%), which passes the limit of 3% that was set beforehand, as do its trends."], "members": [{"member": "e⁻ + MnCp(CO)(PH3) → MnCp(CO)⁺ + PH3 + 2 e⁻", "note": "The methods disagree on the spin of MnCp(CO)(PH3): the singlet is lower in B2GP-PLYP-D3(BJ), by up to 0.07 eV. The relaxed MnCp(CO)(PH3) is taken as the triplet in every method. In the reference determinant of B2GP-PLYP-D3(BJ), MnCp(CO)(PH3) is a mixture of spins (⟨S²⟩ is 2.55, against 2.00 for a pure triplet), which makes B2GP-PLYP-D3(BJ) less sure.", "ωB97M-V": 6.69, "PBE0-D3(BJ)": 6.8, "r²SCAN-D4": 7.47, "B2GP-PLYP-D3(BJ)": 6.64}, {"member": "e⁻ + CoCp(CO)(PH3) → CoCp(CO)⁺ + PH3 + 2 e⁻", "note": "The methods disagree on the spin of CoCp(CO)⁺: the doublet is lower in r²SCAN-D4, by up to 0.11 eV. The relaxed CoCp(CO)⁺ is taken as the quartet in every method. The double hybrid lies 0.95 eV outside the other functionals' range for this value. Either side may be wrong, as where one determinant describes a species badly.", "ωB97M-V": 7.9, "PBE0-D3(BJ)": 8.09, "r²SCAN-D4": 8.87, "B2GP-PLYP-D3(BJ)": 9.82}, {"member": "e⁻ + RhCp(CO)(PH3) → RhCp(CO)⁺ + PH3 + 2 e⁻", "ωB97M-V": 8.64, "PBE0-D3(BJ)": 8.84, "r²SCAN-D4": 8.95, "B2GP-PLYP-D3(BJ)": 9.17}, {"member": "e⁻ + IrCp(CO)(PH3) → IrCp(CO)⁺ + PH3 + 2 e⁻", "ωB97M-V": 9.3, "PBE0-D3(BJ)": 9.49, "r²SCAN-D4": 9.53, "B2GP-PLYP-D3(BJ)": 9.73}], "agreement": {"margin": 0.05, "all methods": {"on_each_member's_sign": {"agree": 4, "disagree": 0}, "on_each_pair's_order": {"agree": 4, "disagree": 2}}, "PBE0-D3(BJ) against ωB97M-V": {"on_each_member's_sign": {"agree": 4, "disagree": 0}, "on_each_pair's_order": {"agree": 6, "disagree": 0}, "mean_difference": 0.172, "mean_absolute_difference_as_percent_of_the_mean_size": 2.1, "mean_absolute_difference_in_changes_between_members_as_percent_of_their_mean_size": 3.2}, "r²SCAN-D4 against ωB97M-V": {"on_each_member's_sign": {"agree": 4, "disagree": 0}, "on_each_pair's_order": {"agree": 6, "disagree": 0}, "mean_difference": 0.572, "mean_absolute_difference_as_percent_of_the_mean_size": 7.0, "mean_absolute_difference_in_changes_between_members_as_percent_of_their_mean_size": 31.4}, "B2GP-PLYP-D3(BJ) against ωB97M-V": {"on_each_member's_sign": {"agree": 4, "disagree": 0}, "on_each_pair's_order": {"agree": 4, "disagree": 2}, "mean_difference": 0.707, "mean_absolute_difference_as_percent_of_the_mean_size": 9.0, "mean_absolute_difference_in_changes_between_members_as_percent_of_their_mean_size": 70.1}}}, {"quantity": "the threshold at 0 K of dissociative attachment, with the electron on what remains, in eV", "methods_and_checks": ["A threshold is the least energy that an electron has to bring for the parts at rest, with no barrier or resonance calculated, and a negative one means that the step gives out energy. Single points in PySCF, in a triple-zeta basis with diffuse functions (quadruple zeta for CCSD(T)), on ωB97X-D3(BJ) structures, with a shared spin–orbit shift and, unless the value is vertical, zero-point energy. A member may never have been made. Each ion has the lowest form that any start reached. Other isomers weren't searched for, and may lie lower. Thresholds of attachment aren't checked against measurements."], "members": [{"member": "e⁻ + MnCp(CO)(PH3) → MnCp(CO)⁻ + PH3", "note": "The methods disagree on the spin of MnCp(CO)(PH3): the singlet is lower in B2GP-PLYP-D3(BJ), by up to 0.07 eV. The relaxed MnCp(CO)(PH3) is taken as the triplet in every method. In the reference determinant of B2GP-PLYP-D3(BJ), MnCp(CO)(PH3) is a mixture of spins (⟨S²⟩ is 2.55, against 2.00 for a pure triplet), which makes B2GP-PLYP-D3(BJ) less sure. Its own record has more doubts.", "ωB97M-V": 0.08, "PBE0-D3(BJ)": 0.0, "r²SCAN-D4": 0.17, "B2GP-PLYP-D3(BJ)": 0.33}, {"member": "e⁻ + CoCp(CO)(PH3) → CoCp(CO)⁻ + PH3", "note": "The double hybrid lies 1.49 eV outside the other functionals' range for this value. Either side may be wrong, as where one determinant describes a species badly. In ωB97M-V, CoCp(CO)⁻ is a mixture of spins (⟨S²⟩ is 0.94, against 0.75 for a pure doublet), and no energy is corrected for that.", "ωB97M-V": -0.12, "PBE0-D3(BJ)": 0.01, "r²SCAN-D4": 0.23, "B2GP-PLYP-D3(BJ)": 1.72}, {"member": "e⁻ + RhCp(CO)(PH3) → RhCp(CO)⁻ + PH3", "ωB97M-V": 0.45, "PBE0-D3(BJ)": 0.57, "r²SCAN-D4": 0.49, "B2GP-PLYP-D3(BJ)": 0.64}, {"member": "e⁻ + IrCp(CO)(PH3) → IrCp(CO)⁻ + PH3", "ωB97M-V": 0.89, "PBE0-D3(BJ)": 0.99, "r²SCAN-D4": 0.84, "B2GP-PLYP-D3(BJ)": 1.02}], "agreement": {"margin": 0.05, "all methods": {"on_each_member's_sign": {"agree": 2, "disagree": 1, "too_close_to_tell": 1}, "on_each_pair's_order": {"agree": 3, "disagree": 3}}, "PBE0-D3(BJ) against ωB97M-V": {"on_each_member's_sign": {"agree": 2, "disagree": 0, "too_close_to_tell": 2}, "on_each_pair's_order": {"agree": 5, "disagree": 0, "too_close_to_tell": 1}, "mean_difference": 0.0675, "mean_absolute_difference_as_percent_of_the_mean_size": 27.9, "mean_absolute_difference_in_changes_between_members_as_percent_of_their_mean_size": 19.1}, "r²SCAN-D4 against ωB97M-V": {"on_each_member's_sign": {"agree": 3, "disagree": 1}, "on_each_pair's_order": {"agree": 5, "disagree": 1}, "mean_difference": 0.107, "mean_absolute_difference_as_percent_of_the_mean_size": 34.4, "mean_absolute_difference_in_changes_between_members_as_percent_of_their_mean_size": 36.8}, "B2GP-PLYP-D3(BJ) against ωB97M-V": {"on_each_member's_sign": {"agree": 3, "disagree": 1}, "on_each_pair's_order": {"agree": 3, "disagree": 3}, "mean_difference": 0.602, "mean_absolute_difference_as_percent_of_the_mean_size": 156.5, "mean_absolute_difference_in_changes_between_members_as_percent_of_their_mean_size": 152.6}}}]}